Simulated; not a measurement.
{"formula": "V2Ru5Si", "space_group": "Pbam", "property": "orbital make-up of the electronic states", "method": {"name": "r²SCAN, with Löwdin's projections of the states", "program": "our DFT code", "known_error": "In our tests on 61 crystals, our DFT code and VASP agreed within 0.05 eV on a centre and 1 point on a share nine times in ten, but another choice of orbitals often changes a share by 10 to 60% of itself, and typically moves a centre by 0.1 eV, or by 0.3 for an early metal's d and 0.7 for a metal's p."}, "notes": ["Our DFT code projects the states on free atoms' orbitals, made orthogonal by Löwdin's method, and our own script averages over energy, so counts and shares are approximate.", "A shell's centre is the mean energy of the middle 80% of its filled states, over all its element's atoms, and its marks are the means around their 10% and 90% points. Its count includes its share of the bonds, so a formally empty shell has one too.", "Energies are from the Fermi level, and states are counted down to −12 eV, or −17 for V 3d and Si 3p. A shell may have gaps between its marks, so its centre is a mean and needn't be a level. Weight in a distant band can pull a mark far out, and the centre too.", "Densities of states are of both spins, and are converged to about 5%, except beside narrow peaks and in dips. Those at the Fermi level are averaged over about 0.1 eV, so beside a steep edge they take in its tail.", "The rest of the states lies in shells that aren't named, such as most elements' outer s, or in no orbital, as between the atoms. Most metals' empty p shells aren't projected on, so their neighbours' counts and shares take in part of that weight."], "values": {"filled_shells": {"V 3d": {"electrons_per_atom": 3.7, "centre_eV": -2.59, "lower_mark_eV": -5.0, "upper_mark_eV": -0.7}, "Ru 4d": {"electrons_per_atom": 7.3, "centre_eV": -3.0, "lower_mark_eV": -5.3, "upper_mark_eV": -0.9}, "Si 3p": {"electrons_per_atom": 2.8, "centre_eV": -4.48, "lower_mark_eV": -6.3, "upper_mark_eV": -1.3}}, "states_at_the_fermi_level_per_eV_per_atom": 0.52, "mean_states_per_eV_per_atom_in_ranges_from_the_fermi_level": {"−1.5 to 0 eV": 0.92, "−0.3 to 0 eV": 0.48, "0 to 0.3 eV": 0.45, "0 to 1.5 eV": 0.99}, "shares_at_the_fermi_level_percent": {"Ru 4d": 67, "V 3d": 22, "Si 3p": 2, "the rest": 9}, "states_at_the_fermi_level_per_eV_per_atom_of_its_element": {"V 3d": 0.45, "Ru 4d": 0.56, "Si 3p": 0.074}}, "structure": {"cell": {"a": 5.2, "b": 10.006, "c": 4.042}, "sites": [["V", "4g", 0.1498, 0.138, 0], ["Ru", "2b", 0, 0, 0.5], ["Ru", "4g", 0.1732, 0.3904, 0], ["Ru", "4h", 0.1238, 0.7339, 0.5], ["Si", "2d", 0, 0.5, 0.5]], "relaxed_in": "r²SCAN", "starting_structure": "a calculated one from the Alexandria database"}, "ground_state": {"method": "r²SCAN", "program": "our DFT code", "energy_above_hull_meV_per_atom": 0, "magnetic_order": "none"}, "notes_on_the_results": {"notes": ["Within 1.5 eV of the Fermi level the density of states, per eV and atom and averaged over about 0.1 eV, is highest (1.55) at +1.45 eV. Within 1.5 eV of the Fermi level it is lowest (0.34) at +0.35 eV."]}, "run_times": {"this_property": ["Our DFT code, r²SCAN single point with density of states (16 atoms, 252 k-points, 1,456-point k-mesh for the density of states): 53 s on 16 vCPUs (AMD EPYC)."]}}